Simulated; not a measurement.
{"material": "amorphous Hf₀.₆B₀.₄O₁.₈ on InGaAs₂", "family": "amorphous insulators on silicon, germanium and other cubic channels", "design": {"channel": "InGaAs2", "host": "Hf", "guest": "B", "share": 0.4, "nitrogen": 0}, "what": "one periodic stack of amorphous Hf₀.₆B₀.₄O₁.₈ and InGaAs₂(001), with two interfaces", "formula": "Ga24Hf33In24As40B22O111", "method": "A stack is periodic, with two abrupt interfaces on InGaAs₂(001), and has no native oxide, interlayer, hydrogen or fixed charge. Both of the channel's faces end in Ga and In. The insulator has just enough extra anions to take the electrons of the faces' cut bonds. The channel is an unstrained, ordered cell of eight atoms, and not a random alloy. The insulator was melted and quenched between the faces by the learned potential PET-MAD, with every mass set to 25 u, under restraints that keep the channel whole, its back bonds free of anions, the anions apart and the film unpolarised. Then r²SCAN relaxed it for up to about eight steps at one k-point, with the channel's inner planes held, and lined up the two sides by the potentials at their atoms. The insulator's edges are medians over 6 cells of the glass alone, which PET-MAD quenched and r²SCAN relaxed. They are from PBE0 with 1/ε∞ of exact exchange, in one snapshot of PET-MAD's zero-point and 300 K vibrations. The channel's edges are HSE06's at r²SCAN's lattice, with the valence edge raised as spin–orbit coupling raises r²SCAN's. The code is our DFT code, but for the channel's lattice and spin–orbit shift and the glass's ε∞, which are VASP's.", "check_against_measurements": {"summary": "This method failed its check, against internal photoemission from one group on 12 channels and photoemission from seven groups on silicon. Between channels, a change in the insulator's conduction edge over the channel's valence edge was 0.68 eV off (root mean square), where 0.5 was allowed and predicting no change gives 0.70. A change of insulator was 0.69 eV off for electrons, against 0.64, and 0.87 for holes, against 0.92. Without silica, both were about twice as far off as predicting no change. Against internal photoemission, the conduction edges of insulators other than silica lay 0.5 eV too low on silicon, on average, and 0.5 eV too high on germanium. Barriers for holes were 0.7 eV too high on average, and Al₂O₃'s and HfO₂'s on silicon 0.9 to 2.3 eV too high. Nine of the alloy channels weren't compared, SiGe among them. The channel's gap, which the barrier for electrons subtracts, is unchecked, as are the density, the permittivity and the bonds.", "properties": {}}, "caveats": ["The potential feels no long-range field, and it sets where the ions near the interface end up, and so the interface's dipole. Melting eight pairs again in r²SCAN moved their mean barriers by up to 0.7 eV, and the standard errors leave that out.", "A stack has a gap if r²SCAN gives it over 0.3 eV at its one k-point. The others are averaged in, and the mean is unsound if they are the majority.", "By our own rule, a cell is partly crystallised if its cations' strongest Bragg peak is over half a perfect crystal's. Glassy ones have 0.15 to 0.4 of it, and some lie between.", "The hybrid's gaps of these glasses can miss those of real films by about 2 eV either way. Silica's is 9.9 eV against a measured 8.9 (Afanas'ev and Stesmans, 2000)."], "against_photoemission": "This very pair wasn't compared. In the check's HfO₂ on InGaAs₂, the insulator's conduction edge over the channel's valence edge is within 0.1 eV of one group's measured value, and the barrier for holes is 0.55 eV above what follows from that group's gap of the insulator. This design may miss by another amount.", "this_stack": {"electron_barrier_ev": 3.721, "hole_barrier_ev": 2.77, "r2scan_gap_at_one_k_point_ev": 1.607}, "mean_of_all_stacks": {"electron_barrier_ev": 3.467, "hole_barrier_ev": 3.024, "percent_with_a_gap": 100.0}, "partly_crystallised": false, "strongest_bragg_peak_of_the_cations": 0.18, "mean_atom_of_the_channel_faces": {"bonds_to_insulator_anions": 2.25, "bonds_to_insulator_cations": 0.125, "bonds_along_the_face": 0.0, "share_with_under_four_bonds": 0.0}, "largest_force_left_ev_angstrom": 0.107, "quench_ps": 13.8, "structure_from_learned_potential": {"lattice_angstrom": [[11.782, 0.0, 0.0], [0.0, 11.782, 0.0], [0.0, 0.0, 32.14]], "sites_fractional": [["Ga", 0.0233, 0.0202, 0.4527], ["In", 0.2625, 0.2485, 0.458], ["Ga", 0.9863, 0.4885, 0.4529], ["In", 0.2459, 0.7587, 0.4615], ["Ga", 0.5222, 0.0323, 0.4589], ["In", 0.7512, 0.2583, 0.4351], ["Ga", 0.4462, 0.5163, 0.4653], ["In", 0.7876, 0.7726, 0.463], ["As", 0.1214, 0.3732, 0.4131], ["As", 0.3979, 0.1353, 0.4098], ["As", 0.1195, 0.8755, 0.4109], ["As", 0.3807, 0.6413, 0.4115], ["As", 0.6014, 0.398, 0.412], ["As", 0.8979, 0.1236, 0.406], ["As", 0.6226, 0.8751, 0.42], ["As", 0.8903, 0.6346, 0.4107], ["Ga", 0.0088, 0.2568, 0.3643], ["In", 0.2576, 0.0056, 0.3672], ["Ga", 0.0047, 0.7518, 0.365], ["In", 0.2521, 0.5027, 0.3673], ["Ga", 0.5065, 0.2608, 0.3653], ["In", 0.7477, 0.9946, 0.3671], ["Ga", 0.5087, 0.7555, 0.3679], ["In", 0.7517, 0.5056, 0.3669], ["As", 0.1151, 0.125, 0.3208], ["As", 0.385, 0.375, 0.3208], ["As", 0.1151, 0.625, 0.3208], ["As", 0.385, 0.875, 0.3208], ["As", 0.6151, 0.125, 0.3208], ["As", 0.885, 0.375, 0.3208], ["As", 0.6151, 0.625, 0.3208], ["As", 0.885, 0.875, 0.3208], ["Ga", 0.0, 0.0, 0.2749], ["In", 0.25, 0.25, 0.2749], ["Ga", 0.0, 0.5, 0.2749], ["In", 0.25, 0.75, 0.2749], ["Ga", 0.5, 0.0, 0.2749], ["In", 0.75, 0.25, 0.2749], ["Ga", 0.5, 0.5, 0.2749], ["In", 0.75, 0.75, 0.2749], ["As", 0.1151, 0.375, 0.2291], ["As", 0.385, 0.125, 0.2291], ["As", 0.1151, 0.875, 0.2291], ["As", 0.385, 0.625, 0.2291], ["As", 0.6151, 0.375, 0.2291], ["As", 0.885, 0.125, 0.2291], ["As", 0.6151, 0.875, 0.2291], ["As", 0.885, 0.625, 0.2291], ["Ga", 0.0, 0.25, 0.1833], ["In", 0.25, 0.0, 0.1833], ["Ga", 0.0, 0.75, 0.1833], ["In", 0.25, 0.5, 0.1833], ["Ga", 0.5, 0.25, 0.1833], ["In", 0.75, 0.0, 0.1833], ["Ga", 0.5, 0.75, 0.1833], ["In", 0.75, 0.5, 0.1833], ["As", 0.1151, 0.125, 0.1375], ["As", 0.385, 0.375, 0.1375], ["As", 0.1151, 0.625, 0.1375], ["As", 0.385, 0.875, 0.1375], ["As", 0.6151, 0.125, 0.1375], ["As", 0.885, 0.375, 0.1375], ["As", 0.6151, 0.625, 0.1375], ["As", 0.885, 0.875, 0.1375], ["Ga", 0.0039, 0.9968, 0.0923], ["In", 0.2442, 0.2542, 0.091], ["Ga", 0.0001, 0.4962, 0.0914], ["In", 0.2487, 0.7519, 0.091], ["Ga", 0.4964, 0.0023, 0.0932], ["In", 0.751, 0.2515, 0.0927], ["Ga", 0.5011, 0.5016, 0.092], ["In", 0.7573, 0.7412, 0.0906], ["As", 0.1054, 0.3712, 0.0407], ["As", 0.3822, 0.13, 0.0478], ["As", 0.1136, 0.8762, 0.0436], ["As", 0.3821, 0.6236, 0.045], ["As", 0.6317, 0.3925, 0.0494], ["As", 0.8837, 0.1178, 0.0486], ["As", 0.6139, 0.8713, 0.0503], ["As", 0.8882, 0.6119, 0.0438], ["Ga", 0.965, 0.2535, 0.9995], ["In", 0.2648, 0.9895, 0.0018], ["Ga", 0.001, 0.7388, 0.0002], ["In", 0.2264, 0.5218, 0.0001], ["Ga", 0.5122, 0.2609, 0.0135], ["In", 0.7176, 0.0194, 0.0077], ["Ga", 0.4831, 0.7715, 0.0047], ["In", 0.7682, 0.4909, 0.9897], ["O", 0.7941, 0.4219, 0.8349], ["O", 0.3864, 0.3103, 0.8867], ["O", 0.1816, 0.1047, 0.5494], ["O", 0.8358, 0.0103, 0.7954], ["O", 0.3507, 0.958, 0.6572], ["O", 0.1015, 0.0719, 0.7859], ["B", 0.9271, 0.3865, 0.6239], ["Hf", 0.681, 0.494, 0.8696], ["B", 0.208, 0.0229, 0.7707], ["B", 0.9298, 0.55, 0.7859], ["O", 0.8299, 0.6674, 0.5995], ["O", 0.7291, 0.1493, 0.6382], ["O", 0.2066, 0.609, 0.4892], ["B", 0.3502, 0.9287, 0.5062], ["B", 0.5543, 0.0448, 0.8937], ["O", 0.0428, 0.8019, 0.8053], ["B", 0.2748, 0.3088, 0.8683], ["O", 0.8924, 0.9075, 0.4817], ["O", 0.3632, 0.5317, 0.7779], ["Hf", 0.4704, 0.4051, 0.7838], ["B", 0.6761, 0.18, 0.5112], ["Hf", 0.9751, 0.8075, 0.6107], ["Hf", 0.1065, 0.3445, 0.7036], ["O", 0.0194, 0.6545, 0.725], ["Hf", 0.8351, 0.1553, 0.8404], ["O", 0.1267, 0.8596, 0.624], ["O", 0.223, 0.6899, 0.778], ["Hf", 0.8737, 0.9149, 0.9231], ["O", 0.6454, 0.6109, 0.9773], ["O", 0.8137, 0.5075, 0.9165], ["O", 0.4729, 0.3019, 0.7304], ["O", 0.9778, 0.4648, 0.5985], ["O", 0.8857, 0.2214, 0.7858], ["B", 0.7811, 0.9481, 0.8267], ["O", 0.1043, 0.6398, 0.9742], ["Hf", 0.6951, 0.6647, 0.6339], ["Hf", 0.4357, 0.4324, 0.9252], ["O", 0.02, 0.9832, 0.9257], ["O", 0.8147, 0.3704, 0.6304], ["O", 0.202, 0.2326, 0.8836], ["O", 0.2788, 0.0964, 0.7526], ["O", 0.5543, 0.9486, 0.9153], ["B", 0.9577, 0.2842, 0.9184], ["O", 0.6001, 0.0034, 0.612], ["Hf", 0.7291, 0.9795, 0.6613], ["O", 0.8102, 0.6639, 0.5102], ["Hf", 0.2182, 0.8019, 0.8321], ["O", 0.9862, 0.395, 0.9146], ["O", 0.9329, 0.8706, 0.555], ["O", 0.5358, 0.3053, 0.648], ["O", 0.8934, 0.8178, 0.9722], ["O", 0.624, 0.4423, 0.7606], ["Hf", 0.8439, 0.2388, 0.6729], ["B", 0.4179, 0.048, 0.66], ["Hf", 0.3584, 0.4022, 0.545], ["O", 0.6383, 0.1321, 0.4745], ["O", 0.6983, 0.8728, 0.8195], ["O", 0.1659, 0.9983, 0.851], ["O", 0.8077, 0.9944, 0.8649], ["O", 0.8278, 0.3165, 0.9768], ["B", 0.0376, 0.6103, 0.6871], ["B", 0.0899, 0.0621, 0.8287], ["O", 0.2399, 0.2839, 0.5214], ["O", 0.4184, 0.1266, 0.6267], ["O", 0.0229, 0.2154, 0.9445], ["O", 0.9934, 0.3141, 0.6482], ["O", 0.8688, 0.3897, 0.4683], ["O", 0.7413, 0.3182, 0.7123], ["O", 0.286, 0.508, 0.9364], ["O", 0.1528, 0.4122, 0.7559], ["O", 0.8639, 0.2385, 0.8972], ["Hf", 0.3917, 0.8801, 0.9197], ["Hf", 0.4342, 0.5847, 0.6434], ["O", 0.998, 0.5833, 0.8958], ["O", 0.3833, 0.3832, 0.4808], ["B", 0.7244, 0.7565, 0.7212], ["O", 0.9919, 0.211, 0.7137], ["O", 0.6475, 0.1238, 0.8914], ["O", 0.5365, 0.0274, 0.7767], ["O", 0.6474, 0.153, 0.5492], ["O", 0.1038, 0.7782, 0.8815], ["O", 0.4402, 0.3568, 0.9769], ["O", 0.8136, 0.0773, 0.7048], ["Hf", 0.7751, 0.3543, 0.7782], ["O", 0.2551, 0.3878, 0.8385], ["O", 0.619, 0.3379, 0.9095], ["Hf", 0.7211, 0.2152, 0.9394], ["B", 0.9291, 0.4961, 0.9081], ["O", 0.0126, 0.9339, 0.7269], ["Hf", 0.467, 0.7244, 0.5508], ["O", 0.6751, 0.6244, 0.8282], ["Hf", 0.2005, 0.5163, 0.8024], ["O", 0.4324, 0.5166, 0.7012], ["O", 0.0187, 0.67, 0.651], ["O", 0.8919, 0.4692, 0.7602], ["O", 0.6448, 0.8292, 0.632], ["B", 0.9519, 0.9192, 0.5188], ["O", 0.7882, 0.0517, 0.9502], ["O", 0.2686, 0.0108, 0.9352], ["O", 0.5786, 0.851, 0.5607], ["O", 0.686, 0.8697, 0.7184], ["O", 0.4273, 0.7286, 0.6762], ["O", 0.3852, 0.8147, 0.5006], ["O", 0.5151, 0.7381, 0.9487], ["O", 0.2307, 0.6258, 0.8537], ["O", 0.464, 0.0887, 0.8728], ["Hf", 0.588, 0.8736, 0.7727], ["Hf", 0.5411, 0.2389, 0.8572], ["O", 0.4608, 0.2858, 0.5699], ["O", 0.0262, 0.5569, 0.8093], ["O", 0.7587, 0.2632, 0.5028], ["O", 0.0111, 0.1205, 0.8506], ["Hf", 0.2782, 0.8115, 0.6447], ["O", 0.4601, 0.771, 0.7655], ["O", 0.2893, 0.7513, 0.934], ["O", 0.2247, 0.9108, 0.7763], ["O", 0.448, 0.5613, 0.5219], ["B", 0.1467, 0.5506, 0.5172], ["O", 0.1986, 0.5065, 0.553], ["B", 0.8174, 0.3675, 0.5064], ["O", 0.6157, 0.5335, 0.6606], ["O", 0.4437, 0.2423, 0.8045], ["O", 0.4022, 0.8935, 0.9866], ["Hf", 0.0976, 0.7973, 0.7446], ["O", 0.0846, 0.5043, 0.6773], ["O", 0.0384, 0.9985, 0.5116], ["O", 0.25, 0.2947, 0.6804], ["O", 0.4853, 0.0732, 0.6936], ["O", 0.3662, 0.452, 0.6094], ["O", 0.3571, 0.771, 0.5892], ["O", 0.8578, 0.7878, 0.8812], ["Hf", 0.5774, 0.1796, 0.6038], ["Hf", 0.3557, 0.2919, 0.6334], ["Hf", 0.3614, 0.6721, 0.7335], ["O", 0.767, 0.6995, 0.6897], ["Hf", 0.8968, 0.5815, 0.5506], ["O", 0.2333, 0.2655, 0.5916], ["O", 0.0325, 0.5227, 0.508], ["O", 0.8573, 0.6441, 0.798], ["Hf", 0.5875, 0.3999, 0.6966], ["B", 0.5757, 0.6395, 0.9461], ["O", 0.2593, 0.6282, 0.6372], ["Hf", 0.9387, 0.0731, 0.7469], ["B", 0.1615, 0.0408, 0.5127], ["Hf", 0.1218, 0.5633, 0.6109], ["O", 0.0434, 0.6691, 0.572], ["O", 0.5529, 0.5631, 0.9133], ["Hf", 0.9698, 0.7077, 0.8505], ["O", 0.5502, 0.6383, 0.5974], ["O", 0.6175, 0.1678, 0.9856], ["O", 0.8623, 0.9116, 0.6395], ["O", 0.6862, 0.2296, 0.8198], ["Hf", 0.1383, 0.0857, 0.9057], ["O", 0.4244, 0.015, 0.5026], ["O", 0.543, 0.4202, 0.8412], ["O", 0.23, 0.7679, 0.705], ["O", 0.3561, 0.851, 0.8603], ["B", 0.2144, 0.2127, 0.5543], ["Hf", 0.4395, 0.1398, 0.7499], ["O", 0.6954, 0.7099, 0.7605], ["B", 0.7389, 0.6566, 0.7961], ["O", 0.2347, 0.9384, 0.5104], ["Hf", 0.18, 0.6461, 0.9143], ["B", 0.6025, 0.8926, 0.5986], ["O", 0.8169, 0.4319, 0.5396], ["O", 0.1583, 0.1017, 0.4723]]}, "structure_after_r2scan": {"lattice_angstrom": [[11.782, 0.0, 0.0], [0.0, 11.782, 0.0], [0.0, 0.0, 32.14]], "sites_fractional": [["Ga", 0.0193, 0.0143, 0.4525], ["In", 0.2571, 0.2429, 0.4579], ["Ga", 0.9781, 0.4817, 0.4539], ["In", 0.2422, 0.7469, 0.461], ["Ga", 0.5147, 0.0276, 0.4584], ["In", 0.7461, 0.2496, 0.4366], ["Ga", 0.4489, 0.5031, 0.4647], ["In", 0.7827, 0.7675, 0.4623], ["As", 0.1159, 0.3694, 0.4138], ["As", 0.3941, 0.1325, 0.4093], ["As", 0.1173, 0.8694, 0.4115], ["As", 0.3816, 0.6348, 0.412], ["As", 0.5992, 0.3926, 0.4128], ["As", 0.8948, 0.1205, 0.4062], ["As", 0.6164, 0.8707, 0.4201], ["As", 0.8885, 0.6305, 0.411], ["Ga", 0.0056, 0.2545, 0.3645], ["In", 0.2541, 0.0015, 0.3677], ["Ga", 0.002, 0.749, 0.365], ["In", 0.2486, 0.4994, 0.3679], ["Ga", 0.5036, 0.2579, 0.3651], ["In", 0.7444, 0.991, 0.3676], ["Ga", 0.5054, 0.7528, 0.3676], ["In", 0.7489, 0.5029, 0.3674], ["As", 0.1151, 0.125, 0.3208], ["As", 0.385, 0.375, 0.3208], ["As", 0.1151, 0.625, 0.3208], ["As", 0.385, 0.875, 0.3208], ["As", 0.6151, 0.125, 0.3208], ["As", 0.885, 0.375, 0.3208], ["As", 0.6151, 0.625, 0.3208], ["As", 0.885, 0.875, 0.3208], ["Ga", 0.0, 0.0, 0.2749], ["In", 0.25, 0.25, 0.2749], ["Ga", 0.0, 0.5, 0.2749], ["In", 0.25, 0.75, 0.2749], ["Ga", 0.5, 0.0, 0.2749], ["In", 0.75, 0.25, 0.2749], ["Ga", 0.5, 0.5, 0.2749], ["In", 0.75, 0.75, 0.2749], ["As", 0.1151, 0.375, 0.2291], ["As", 0.385, 0.125, 0.2291], ["As", 0.1151, 0.875, 0.2291], ["As", 0.385, 0.625, 0.2291], ["As", 0.6151, 0.375, 0.2291], ["As", 0.885, 0.125, 0.2291], ["As", 0.6151, 0.875, 0.2291], ["As", 0.885, 0.625, 0.2291], ["Ga", 0.0, 0.25, 0.1833], ["In", 0.25, 0.0, 0.1833], ["Ga", 0.0, 0.75, 0.1833], ["In", 0.25, 0.5, 0.1833], ["Ga", 0.5, 0.25, 0.1833], ["In", 0.75, 0.0, 0.1833], ["Ga", 0.5, 0.75, 0.1833], ["In", 0.75, 0.5, 0.1833], ["As", 0.1151, 0.125, 0.1375], ["As", 0.385, 0.375, 0.1375], ["As", 0.1151, 0.625, 0.1375], ["As", 0.385, 0.875, 0.1375], ["As", 0.6151, 0.125, 0.1375], ["As", 0.885, 0.375, 0.1375], ["As", 0.6151, 0.625, 0.1375], ["As", 0.885, 0.875, 0.1375], ["Ga", 0.0026, 0.997, 0.0923], ["In", 0.242, 0.256, 0.0912], ["Ga", 0.9992, 0.4963, 0.091], ["In", 0.2467, 0.753, 0.0907], ["Ga", 0.4947, 0.0029, 0.0933], ["In", 0.7496, 0.2534, 0.0926], ["Ga", 0.4989, 0.5034, 0.0921], ["In", 0.7551, 0.7426, 0.0906], ["As", 0.1019, 0.3696, 0.0401], ["As", 0.3769, 0.1279, 0.0484], ["As", 0.1067, 0.8735, 0.0434], ["As", 0.3784, 0.6226, 0.0447], ["As", 0.6265, 0.3924, 0.0494], ["As", 0.8805, 0.1168, 0.0489], ["As", 0.6079, 0.8699, 0.0503], ["As", 0.8811, 0.6089, 0.0443], ["Ga", 0.9586, 0.2521, 0.9994], ["In", 0.256, 0.99, 0.002], ["Ga", 0.9929, 0.7346, 0.0005], ["In", 0.2216, 0.5215, 0.9998], ["Ga", 0.504, 0.2606, 0.0146], ["In", 0.7121, 0.0191, 0.0092], ["Ga", 0.4748, 0.7729, 0.0047], ["In", 0.7585, 0.4907, 0.9894], ["O", 0.7759, 0.4162, 0.8361], ["O", 0.3718, 0.2984, 0.8888], ["O", 0.1718, 0.1029, 0.5498], ["O", 0.8196, 0.0045, 0.7969], ["O", 0.3378, 0.9491, 0.6492], ["O", 0.0798, 0.0641, 0.7867], ["B", 0.9091, 0.3823, 0.6248], ["Hf", 0.6662, 0.4911, 0.8706], ["B", 0.1872, 0.019, 0.7718], ["B", 0.9124, 0.5444, 0.7877], ["O", 0.8159, 0.6627, 0.5993], ["O", 0.7141, 0.1452, 0.6384], ["O", 0.1949, 0.5997, 0.4888], ["B", 0.3394, 0.9237, 0.5063], ["B", 0.544, 0.0358, 0.8961], ["O", 0.0294, 0.7969, 0.8055], ["B", 0.2658, 0.303, 0.8667], ["O", 0.89, 0.9008, 0.48], ["O", 0.3458, 0.5269, 0.776], ["Hf", 0.4454, 0.3973, 0.789], ["B", 0.6672, 0.1727, 0.5125], ["Hf", 0.9601, 0.8011, 0.6099], ["Hf", 0.0864, 0.3391, 0.7042], ["O", 0.0011, 0.6514, 0.7255], ["Hf", 0.821, 0.1511, 0.8418], ["O", 0.1117, 0.8517, 0.6229], ["O", 0.2065, 0.6845, 0.7772], ["Hf", 0.8617, 0.911, 0.9236], ["O", 0.6383, 0.615, 0.9787], ["O", 0.801, 0.5056, 0.9175], ["O", 0.4452, 0.3031, 0.7333], ["O", 0.9619, 0.4582, 0.5991], ["O", 0.8651, 0.2159, 0.7866], ["B", 0.7612, 0.9455, 0.8281], ["O", 0.095, 0.6345, 0.9743], ["Hf", 0.6829, 0.6576, 0.6348], ["Hf", 0.427, 0.4251, 0.9249], ["O", 0.0083, 0.9796, 0.9249], ["O", 0.7962, 0.3708, 0.6321], ["O", 0.185, 0.2325, 0.8802], ["O", 0.2556, 0.0968, 0.7549], ["O", 0.5453, 0.9403, 0.9181], ["B", 0.9455, 0.2822, 0.9189], ["O", 0.5816, 0.9989, 0.615], ["Hf", 0.7164, 0.9737, 0.6614], ["O", 0.7967, 0.6577, 0.5098], ["Hf", 0.2053, 0.7979, 0.8315], ["O", 0.9736, 0.3931, 0.9158], ["O", 0.9222, 0.8663, 0.554], ["O", 0.5187, 0.2988, 0.6509], ["O", 0.8855, 0.8131, 0.9722], ["O", 0.599, 0.4338, 0.7642], ["Hf", 0.8231, 0.2367, 0.6742], ["B", 0.3913, 0.0467, 0.6556], ["Hf", 0.3478, 0.3988, 0.5451], ["O", 0.6321, 0.1248, 0.4753], ["O", 0.6748, 0.8744, 0.8209], ["O", 0.1515, 0.9949, 0.8513], ["O", 0.7893, 0.9913, 0.8664], ["O", 0.8215, 0.3144, 0.9777], ["B", 0.0169, 0.6055, 0.6876], ["B", 0.0726, 0.0562, 0.8295], ["O", 0.2301, 0.281, 0.5208], ["O", 0.3983, 0.1256, 0.6226], ["O", 0.0134, 0.2128, 0.944], ["O", 0.974, 0.3072, 0.6486], ["O", 0.8606, 0.3819, 0.4693], ["O", 0.7196, 0.316, 0.7136], ["O", 0.2786, 0.5054, 0.936], ["O", 0.1341, 0.4069, 0.7564], ["O", 0.8518, 0.2367, 0.898], ["Hf", 0.3789, 0.8785, 0.9197], ["Hf", 0.4191, 0.5859, 0.6413], ["O", 0.9852, 0.581, 0.8969], ["O", 0.3777, 0.3747, 0.4807], ["B", 0.7091, 0.7528, 0.7222], ["O", 0.9714, 0.2079, 0.7152], ["O", 0.6328, 0.119, 0.8951], ["O", 0.5203, 0.0229, 0.7711], ["O", 0.6353, 0.1467, 0.5503], ["O", 0.0937, 0.7741, 0.8814], ["O", 0.431, 0.3551, 0.9778], ["O", 0.794, 0.0729, 0.7057], ["Hf", 0.7541, 0.3487, 0.779], ["O", 0.2597, 0.3819, 0.8353], ["O", 0.6057, 0.3318, 0.9118], ["Hf", 0.7113, 0.2125, 0.9411], ["B", 0.9167, 0.494, 0.9092], ["O", 0.994, 0.9302, 0.7274], ["Hf", 0.4561, 0.7133, 0.5508], ["O", 0.6587, 0.6218, 0.8295], ["Hf", 0.1857, 0.513, 0.8018], ["O", 0.4121, 0.5128, 0.6988], ["O", 0.0006, 0.6651, 0.6514], ["O", 0.8717, 0.4638, 0.7623], ["O", 0.6317, 0.8227, 0.6326], ["B", 0.9448, 0.9152, 0.518], ["O", 0.7802, 0.0494, 0.9513], ["O", 0.2558, 0.0103, 0.9353], ["O", 0.5526, 0.8497, 0.5634], ["O", 0.67, 0.8654, 0.7187], ["O", 0.4117, 0.7262, 0.6762], ["O", 0.3739, 0.8085, 0.5022], ["O", 0.5011, 0.7334, 0.9492], ["O", 0.217, 0.6197, 0.8534], ["O", 0.4535, 0.0746, 0.8737], ["Hf", 0.5695, 0.8686, 0.7727], ["Hf", 0.5267, 0.2291, 0.8597], ["O", 0.4531, 0.2868, 0.5704], ["O", 0.0107, 0.5508, 0.8102], ["O", 0.7514, 0.2549, 0.5042], ["O", 0.9949, 0.1152, 0.8517], ["Hf", 0.2606, 0.8024, 0.6448], ["O", 0.4436, 0.7634, 0.7649], ["O", 0.2762, 0.7511, 0.9357], ["O", 0.2086, 0.9074, 0.7764], ["O", 0.4416, 0.5528, 0.5211], ["B", 0.135, 0.5449, 0.5179], ["O", 0.1859, 0.5031, 0.5539], ["B", 0.8076, 0.3608, 0.5072], ["O", 0.5975, 0.5312, 0.6623], ["O", 0.4314, 0.2303, 0.807], ["O", 0.3933, 0.8947, 0.9871], ["Hf", 0.0802, 0.7938, 0.7445], ["O", 0.0593, 0.4973, 0.6785], ["O", 0.0295, 0.9967, 0.5118], ["O", 0.2294, 0.2935, 0.6794], ["O", 0.4394, 0.0797, 0.6922], ["O", 0.353, 0.45, 0.6091], ["O", 0.3451, 0.7328, 0.5923], ["O", 0.8465, 0.7857, 0.8809], ["Hf", 0.5617, 0.1767, 0.6044], ["Hf", 0.3412, 0.2917, 0.6345], ["Hf", 0.3442, 0.6668, 0.7322], ["O", 0.752, 0.6947, 0.691], ["Hf", 0.8831, 0.5758, 0.5505], ["O", 0.2234, 0.2663, 0.5909], ["O", 0.0204, 0.5177, 0.5091], ["O", 0.8415, 0.6391, 0.7998], ["Hf", 0.5617, 0.4003, 0.6994], ["B", 0.5649, 0.6368, 0.9478], ["O", 0.2369, 0.6179, 0.6428], ["Hf", 0.9187, 0.0688, 0.7477], ["B", 0.1538, 0.0375, 0.5133], ["Hf", 0.1057, 0.5559, 0.6121], ["O", 0.0294, 0.6625, 0.5726], ["O", 0.5435, 0.5576, 0.9161], ["Hf", 0.9585, 0.7037, 0.851], ["O", 0.5448, 0.6314, 0.5964], ["O", 0.6119, 0.1667, 0.9885], ["O", 0.8491, 0.9074, 0.6391], ["O", 0.6702, 0.2248, 0.8225], ["Hf", 0.1246, 0.085, 0.9057], ["O", 0.4135, 0.0094, 0.5007], ["O", 0.5233, 0.416, 0.8458], ["O", 0.2141, 0.7708, 0.7052], ["O", 0.3422, 0.8452, 0.8609], ["B", 0.2045, 0.2109, 0.5541], ["Hf", 0.4158, 0.1385, 0.75], ["O", 0.6819, 0.7084, 0.762], ["B", 0.7235, 0.6537, 0.7975], ["O", 0.2251, 0.9349, 0.512], ["Hf", 0.1706, 0.644, 0.9146], ["B", 0.5827, 0.8882, 0.601], ["O", 0.8026, 0.4268, 0.5399], ["O", 0.1533, 0.0967, 0.4725]]}, "definitions": "The barrier for holes is the channel's valence edge less the insulator's, and that for electrons is the insulator's conduction edge less the channel's. By our own rule, the glass's valence edge passes over one filled level for every 20 anions, which in oxides usually puts it 0.2 to 0.7 eV under the highest, and with nitrogen can put it further. Its conduction edge passes over up to as many empty levels that are spread over fewer than ten atoms.", "run_times": ["r²SCAN and HSE06 on the channel's crystal in our DFT code (8 atoms): 279 s on 16 vCPUs (AMD EPYC).", "melt, quench and vibrations of the glass with PET-MAD, 6 runs (112 atoms): 1,293 to 2,456 s each on 4 vCPUs (AMD EPYC, Intel Xeon).", "r²SCAN relaxation of the glass in our DFT code, 6 runs (112 atoms): 254 to 1,064 s each on 16 vCPUs (AMD EPYC, Intel Xeon).", "levels of the glass in our DFT code, once with HSE06 and twice with dielectric-dependent PBE0, 6 runs (112 atoms): 406 to 943 s each on 16 vCPUs (AMD EPYC, Intel Xeon).", "melt and quench of the insulator on the channel with PET-MAD, 10 runs (254 atoms): 772 to 2,108 s each on 16 vCPUs (AMD EPYC, Intel Xeon).", "r²SCAN relaxation of the stack in our DFT code, 10 runs (254 atoms): 382 to 795 s each on 16 vCPUs (Intel Xeon)."]}